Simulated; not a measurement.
{"formula": "Zr3NiIrAuZn3", "space_group": "P-6", "property": "plasma frequency and Fermi velocity", "method": {"name": "r²SCAN", "program": "The DFT code and BoltzTraP2 26.3.1", "known_error": "In our tests on 28 metals, its plasma frequencies missed the measured ones by 13% in the median and were mostly too high, most of all in the magnets Fe and FeSn, at 1.7 and 2.6 times the measured."}, "notes": ["BoltzTraP2 interpolated the bands from 150 irreducible k-points. The sums over the Fermi surface are at 300 K, without spin–orbit coupling. The plasma frequency is Drude's, unscreened. All electrons are taken to have one mean free path λ, which isn't calculated. Correlations that make electrons heavier are left out."], "structure": {"cell": {"a": 7.164, "c": 3.417}, "sites": [["Zr", "3j", 0.074, 0.3333, 0], ["Ni", "1b", 0, 0, 0.5], ["Ir", "1d", "1/3", "2/3", 0.5], ["Au", "1e", "2/3", "1/3", 0], ["Zn", "3k", 0.3856, 0.3229, 0.5]], "relaxed_in": "r²SCAN", "starting_structure": "a calculated one from the Open Quantum Materials Database"}, "values": {"plasma_frequency_eV": 3.18, "rms_fermi_velocity_1e5_m_per_s": 3.59, "resistivity_times_mean_free_path_1e-16_ohm_m2": 18.8, "lowest_plasma_frequency_eV": 2.5, "highest_plasma_frequency_eV": 4.22, "resistivity_times_mean_free_path_along_best_axis_1e-16_ohm_m2": 11.0, "resistivity_times_mean_free_path_along_worst_axis_1e-16_ohm_m2": 28.9}, "ground_state": {"method": "r²SCAN", "program": "dft", "energy_above_hull_meV_per_atom": 3, "magnetic_order": "none"}, "notes_on_the_results": {"notes": ["The plasma frequency is 2.50 eV in the ab plane and 4.22 along c, with a root mean square of 3.18. On their own k-mesh, these sums have 0.51 states per eV and atom at the Fermi level.", "The resistivity times λ is 28.9 × 10⁻¹⁶ Ω m² in the ab plane and 11.0 along c, with a harmonic mean of 18.8."]}, "run_times": {"this_property": ["r²SCAN single point with band energies (9 atoms, 432 k-points, bands at 72 k-points): 31 s on 4 vCPUs (AMD EPYC).", "r²SCAN single point with band energies, 2 runs (9 atoms, 432 k-points): 17 s (bands at 150 k-points) and 25 s (bands at 320 k-points) on 16 vCPUs (AMD EPYC).", "BoltzTraP2, band interpolation and Boltzmann transport, 2 runs (9 atoms, 6 bands): 4 s (72 irreducible k-points) and 4 s (150 irreducible k-points) on 4 vCPUs (AMD EPYC).", "Together these used 14 vCPU-minutes."]}}